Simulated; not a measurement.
{"formula": "SrCeVO4", "space_group": "I4mm", "property": "effective masses", "method": {"name": "r²SCAN+U without spin–orbit coupling or phonons, as the bare bands' conductivity masses, averaged over each edge's carriers at 300 K", "program": "The DFT code and BoltzTraP2 26.3.1"}, "notes": ["A carrier's mass is the harmonic mean over directions.", "The distance to the next band is the least at one k-point, among the states within 0.1 eV of the edge.", "The masses are averaged over magnetic domains.", "The moments are held in their order, which a real crystal may have lost at 300 K. Another order, even of nearly the same energy, can halve or double a heavy mass.", "Values are capped at 50 mₑ. A heavier mass is only rough, and the interpolation's noise can make it far too light.", "These masses can depend strongly on the U, and with the same U two codes differed by a quarter in one of our tests. Real carriers in such a crystal may hop as small polarons, which are left out.", "The remaining notes are on the crystal's structure and ground state.", "In our tests on oxides, the gap in r²SCAN with a U missed measured ones by 0.5 eV on average, and was about as often too wide as too narrow.", "r²SCAN+U can choose the wrong magnetic order, or give one to a crystal that really has none."], "caution": "Some of these results are doubtful; see the notes after them.", "values": {"electron_mass_mₑ": 0.85, "electron_masses_by_direction_mₑ": {"in the ab plane": 0.56, "along c": "over 50"}, "electron_density_of_states_mass_mₑ": 2.3, "effective_density_of_conduction_states_at_300_K_per_cm3": 8.7e+19, "distance_to_the_next_conduction_band_of_its_spin_eV": 0.91, "hole_mass_mₑ": 29, "hole_masses_by_direction_mₑ": {"in the ab plane": 24, "along c": "over 50"}, "hole_density_of_states_mass_mₑ": 21, "effective_density_of_valence_states_at_300_K_per_cm3": 2.4e+21, "distance_to_the_next_valence_band_of_its_spin_eV": 0.24}, "structure": {"cell": {"a": 3.856, "c": 12.618}, "sites": [["Sr", "2a", 0, 0, 0], ["Ce", "2a", 0, 0, 0.2878], ["V", "2a", 0, 0, 0.6419], ["O", "2a", 0, 0, 0.469], ["O", "2a", 0, 0, 0.8091], ["O", "4b", 0, 0.5, 0.1479]], "relaxed_in": "r²SCAN+U (U = 1 eV on Ce and 1 eV on V)", "starting_structure": "a calculated one from the Alexandria database"}, "ground_state": {"method": "r²SCAN+U", "program": "dft", "energy_above_hull_meV_per_atom": 7, "magnetic_order": "antiferromagnetic"}, "notes_on_the_results": {"notes": ["Electrons: 0.56 mₑ in the ab plane and 3100 along c, with a harmonic mean of 0.85. Their density-of-states mass, with all bands and valleys, is 2.29 mₑ. At the edge's own wavevector, the next band of its spin lies 1.29 eV higher. Among the states within 0.1 eV of the edge, that vertical distance falls to about 0.91 eV.", "Holes: 23.6 mₑ in the ab plane and 53 along c, with a harmonic mean of 28.9. Their density-of-states mass, with all bands and valleys, is 20.8 mₑ. At the edge's own wavevector, the next band of its spin lies 0.42 eV lower. Among the states within 0.1 eV of the edge, that vertical distance falls to about 0.24 eV.", "HSE06 puts a band edge in another valley, so the masses may differ from these.", "The gap of these bands, 0.43 eV, is well under HSE06's, 1.86, but HSE06 can overstate the gaps of such compounds, so either may be the nearer.", "The real crystal may be a metal, without these band edges.", "The conduction band may be cerium's 4f, which r²SCAN misplaces.", "The magnetic cell is twice as large as the crystal's primitive cell. That folds the bands, so the next band can be the same one, brought from another wavevector.", "The remaining notes are on the crystal's structure and ground state.", "The crystal lies 7 meV per atom above another structure of this formula, one built by analogy with a form of SrLaVO₄, in space group Aem2.", "An order of the f orbitals strains the crystal by up to 0.4% and shifts atoms by up to 0.05 Å, which is averaged out in the structure that is given."], "on_the_method": {"known_error": "We have no test on magnets or on bands as narrow as its holes', whose masses depend strongly on the functional and the U, and whose real carriers often hop as small polarons."}}, "run_times": {"this_property": ["r²SCAN+U single point with band energies, 5 runs (14 atoms, 200 k-points, spin-polarised): from 60 s (bands at 254 k-points) to 2.6 min (bands at 320 k-points) on 16 vCPUs, summing to 8.2 min.", "BoltzTraP2, band interpolation and Boltzmann transport (14 atoms, 8 bands, 448 irreducible k-points): 7 s on 4 vCPUs (AMD EPYC).", "Together these used 2.2 vCPU-hours."]}}